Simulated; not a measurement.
{"series": "Knocking Si, kicked without its ligands, off a rearranged form of amorphous SiO₂ with OH, along the normal, after a modification (added HF)", "what_changes": "the coverage, and with it the site", "about": "These values are gathered from the members' own records, and the series may have further members that aren't given here. A pair of members is compared in the methods that have both. The methods disagree on it if two put it in opposite orders, each by more than any stated margin, and it's otherwise too close to tell if one is within that margin. Signs are counted likewise. A percentage is null where the mean size is within the margin. Agreement between methods doesn't show that they're right.", "quantities": [{"quantity": "the least kick that takes it off, in eV", "methods_and_checks": ["Molecular dynamics in r²SCAN in VASP, on few k-points, with each threshold found to within 3%. Where surfaces are compared, each has one site, chosen for its few bonds to the host, and beside a foreign atom if any is. It needn't be the easiest site. A group's atoms all get the same velocity, and the threshold for a recoil of just one of them could be quite different. A sample was searched again in other functionals. Three thresholds in r²SCAN were checked against electron-beam damage. A threshold's largest part is the energy to free an atom, which was checked by 24 elements' cohesive energies, without zero-point or spin–orbit terms. In r²SCAN those are a mean of 0.36 eV (6%) off, and the differences between elements 0.51 eV (25%), of which 94% have the right sign. The three thresholds meet the marks that were set beforehand, and those differences miss theirs, of 20%. Neither check has a surface of this sort, so it's unchecked."], "members": [{"member": "none: Si from atom 87, with 4 bonds to O", "note": "Si(OH) leaves. Its own record lists doubts.", "r²SCAN": 29.3}, {"member": "4 in the cell, or 2.8 per nm²: Si from atom 66, with 4 bonds to F and O", "note": "SiFO(OH) leaves. Its own record lists doubts.", "r²SCAN": 17.4}]}, {"quantity": "the frozen removal energy, in eV", "methods_and_checks": ["In VASP, on few k-points. The energy to take the kicked atoms far away with every atom frozen, theirs and the slab's, as single points on the r²SCAN structure. The slab and the free atoms are each neutral, and each the lowest that a few starting spins led to. The other methods start from r²SCAN's electronic states, and only rVV10 has long-range dispersion. Nothing relaxes, so it's more than a desorption energy. It can't be measured."], "members": [{"member": "none: Si from atom 87, with 4 bonds to O", "note": "Its own record lists doubts.", "r²SCAN": 21.07, "r²SCAN+rVV10": 21.2, "PBEsol": 21.32, "RPBE": 19.51, "HSE06": 21.03}, {"member": "4 in the cell, or 2.8 per nm²: Si from atom 66, with 4 bonds to F and O", "note": "Its own record lists doubts.", "r²SCAN": 21.79, "r²SCAN+rVV10": 21.91, "PBEsol": 22.03, "RPBE": 20.16, "HSE06": 21.72}], "agreement": {"margin": 0.1, "all methods": {"on_each_member's_sign": {"agree": 2, "disagree": 0}, "on_each_pair's_order": {"agree": 1, "disagree": 0}}, "r²SCAN+rVV10 against r²SCAN": {"on_each_member's_sign": {"agree": 2, "disagree": 0}, "on_each_pair's_order": {"agree": 1, "disagree": 0}, "mean_difference": 0.125, "mean_absolute_difference_as_percent_of_the_mean_size": 0.6, "mean_absolute_difference_in_changes_between_members_as_percent_of_their_mean_size": 1.4}, "PBEsol against r²SCAN": {"on_each_member's_sign": {"agree": 2, "disagree": 0}, "on_each_pair's_order": {"agree": 1, "disagree": 0}, "mean_difference": 0.245, "mean_absolute_difference_as_percent_of_the_mean_size": 1.1, "mean_absolute_difference_in_changes_between_members_as_percent_of_their_mean_size": 1.4}, "RPBE against r²SCAN": {"on_each_member's_sign": {"agree": 2, "disagree": 0}, "on_each_pair's_order": {"agree": 1, "disagree": 0}, "mean_difference": -1.59, "mean_absolute_difference_as_percent_of_the_mean_size": 7.4, "mean_absolute_difference_in_changes_between_members_as_percent_of_their_mean_size": 9.7}, "HSE06 against r²SCAN": {"on_each_member's_sign": {"agree": 2, "disagree": 0}, "on_each_pair's_order": {"agree": 1, "disagree": 0}, "mean_difference": -0.055, "mean_absolute_difference_as_percent_of_the_mean_size": 0.3, "mean_absolute_difference_in_changes_between_members_as_percent_of_their_mean_size": 4.2}}}]}